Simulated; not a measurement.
{"formula": "SrCuAl3", "space_group": "I4mm", "property": "Bader charges", "method": {"name": "r²SCAN, with Bader's analysis of the density", "program": "our DFT code", "known_error": "In our tests on over 100 crystals, our DFT code's and VASP's mean charges of an element differed by 0.01 e in the median, and by about 0.3 e at most, in perchlorates, where our DFT code's match a calculation with all the electrons."}, "notes": ["Sites are numbered by element in the order of the structure's list, and are given only where an element's atoms differ by 0.05 e or more.", "A Bader charge is not an oxidation state: in a salt it's usually smaller, and in an alloy it also counts how the atoms share the space.", "Our own script averages the atoms' charges, and gives any maximum of the density on a bond between two like atoms of a non-metal or metalloid to those atoms.", "Electrons between the atoms, as in an electride, count as an atom's unless the density has a maximum there."], "structure": {"cell": {"a": 4.273, "c": 11.083}, "sites": [["Sr", "2a", 0, 0, 0], ["Cu", "2a", 0, 0, 0.3799], ["Al", "2a", 0, 0, 0.6074], ["Al", "4b", 0, 0.5, 0.2588]], "relaxed_in": "r²SCAN", "starting_structure": "a calculated one from the Alexandria database"}, "values": {"mean_charges_e": {"Sr": 1.31, "Cu": -1.86, "Al": 0.18}, "charges_of_unlike_sites_e": {"Al1": -0.43, "Al2": 0.49}, "mean_basin_volumes_Å3": {"Sr": 18.7, "Cu": 26.2, "Al": 18.8}}, "ground_state": {"method": "r²SCAN", "program": "our DFT code", "energy_above_hull_meV_per_atom": 22, "magnetic_order": "none"}, "run_times": {"this_property": ["Our DFT code, r²SCAN single point with Bader charges (5 atoms, 864 k-points): 15 s on 4 vCPUs (Intel Xeon)."]}}